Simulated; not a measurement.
{"formula": "FeRh2Cu", "space_group": "Fm-3m", "property": "magnetic moments under pressure", "method": {"name": "r²SCAN, from cells of slightly less and more volume with the shape and atoms relaxed, at 0 K", "program": "dft", "known_error": "In our tests of r²SCAN on three strongly magnetic metals, the net moment's fall with pressure was within 12% of the measured one in two of them, but three times too small in YFe₂, and in 29 crystals whose d ln m/d ln V was 1 or more, another meta-GGA found no magnetic order in half, and typically differed by a factor of two in the rest."}, "notes": ["The remaining notes are on the crystal's structure and ground state.", "r²SCAN puts the magnetic metals Cr, Fe and Co too low in energy beside many of their compounds, so one that has been made can seem unstable, most of all where that element is among its competing phases.", "r²SCAN can give a metal moments that are too large, or that the real one lacks, and can choose the wrong order."], "caution": "The crystal's structure or ground state is in some doubt; see the notes after the results.", "structure": {"cell": {"a": 5.921}, "sites": [["Fe", "4a", 0, 0, 0], ["Rh", "8c", 0.25, 0.25, 0.25], ["Cu", "4b", 0.5, 0.5, 0.5]], "relaxed_in": "r²SCAN", "starting_structure": "a calculated one from the Alexandria database"}, "values": {"log_moment_slope_with_log_volume": 0.68, "hydrostatic_bulk_modulus_GPa": 211}, "ground_state": {"method": "r²SCAN", "program": "dft", "energy_above_hull_meV_per_atom": 53, "magnetic_order": "antiferromagnetic"}, "notes_on_the_results": {"notes": ["With 2% less and more volume (steps of 0.02 in ln V), and the shape and atoms relaxed, in the same magnetic order, the pressure changes by +4.43 and −4.01 GPa, which is a bulk modulus of 211 GPa.", "The integral of the spin density's size, which is 1.21 μB per atom, changes by −1.37% when squeezed and by +1.34% when stretched, so d ln m/d ln V is 0.68.", "The remaining notes are on the crystal's structure and ground state.", "In its magnetic order, a distortion shifts atoms by up to 0.03 Å, which is averaged out in the structure that is given.", "The ground state leaves out spin–orbit coupling, which is strong on Rh, and can change or remove the moments, and with them the order and any gap."]}, "run_times": {"this_property": ["r²SCAN relaxation in a fixed cell, 5 runs (16 atoms, 432 k-points, spin-polarised): from 28 s (1 step) to 59 s (3 steps) on 16 vCPUs (Intel Xeon), summing to 3.8 min."]}}